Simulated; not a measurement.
{"formula": "Ba2LuNbO6", "space_group": "Fm-3m", "property": "large polarons", "method": {"name": "r²SCAN, by Fröhlich's model and Feynman's solution of it, from the band masses, the Born charges and the vibrations at Γ", "program": "dft", "known_error": "In our tests on six simple semiconductors and halides, the electrons' coupling lay within 20% of the value that follows from measurements in five (listed by Devreese, arXiv:cond-mat/0004497) and was half of it in CuCl (whose measured phonon we took from memory), and holes, edges of d or f bands and compounds of Pb, Bi or Po weren't tested."}, "notes": ["r²SCAN puts lutetium's filled 4f level too high, which may make the holes too heavy. In our tests on 66 wide-gap oxides of Lu, their conductivity mass in r²SCAN was typically 1.5 times that on HSE06's bands, and in 20 it was over twice that.", "Masses are in electron masses, at the polar phonons' energy from each band edge, and α is the Fröhlich coupling. The model leaves out short-range forces, which can trap a carrier whatever its α.", "Here k is in the reciprocal vectors of the cell that is given.", "The remaining notes are on the crystal's structure and ground state.", "In a wide-gap oxide of Ti, V, Nb, Ta, Mo or W, the gap in r²SCAN is typically 0 to 15% below the measured edge of absorption, by our tests."], "caution": "Some of these results are doubtful; see the notes after them.", "values": {"electron_frohlich_coupling": null, "electron_polaron_binding_meV": null, "electron_polaron_mass_m_e": null, "hole_frohlich_coupling": null, "hole_polaron_binding_meV": null, "hole_polaron_mass_m_e": null, "mean_longitudinal_polar_phonon_meV": null}, "structure": {"cell": {"a": 8.386}, "sites": [["Ba", "8c", 0.25, 0.25, 0.25], ["Lu", "4a", 0, 0, 0], ["Nb", "4b", 0.5, 0.5, 0.5], ["O", "24e", 0.2619, 0, 0]], "relaxed_in": "r²SCAN", "starting_structure": "a calculated one from the Materials Project"}, "ground_state": {"method": "r²SCAN", "program": "dft", "energy_above_hull_meV_per_atom": 0, "magnetic_order": "none"}, "notes_on_the_results": {"notes": ["A vibration at Γ is too near zero to tell whether the crystal would distort. It lies at 28i cm⁻¹, and its kinetic energy is 100% O.", "ε∞ is 4.54. What follows is for the undistorted crystal, and leaves out any vibration that stays imaginary with the long wave's own field. By the others, 1/ε∞ − 1/ε₀, as a mean over directions, is 0.198. The longitudinal polar modes that screen most lie between 31 and 87 meV. Of all this, only ε∞ counts as a value.", "Electrons, at Γ: the conductivity mass is 0.75, and α uses ⟨√m⟩² = 1.0, over 3 bands. Summed over the polar modes, α is 2.93, and with a mean phonon of 66 meV the length √(ħ/2mω) is 7.6 Å. The polaron is bound by 200 meV, and its mass is 1.6. With the band's anisotropy, the coupling is taken to add to the polaron's mass as α = 3.39 would in a round band. The bands' mixing, which is left out, would make the polaron heavier. By direction and band, the masses run from about 0.47 to 13 or more, so one mass stands for them only roughly. At 0.75 Å⁻¹ from this edge the band is still within 0.03 eV of it, where even the heaviest fitted mass would put it 0.16 eV away. So the band is flatter along that way than the model takes it to be, or has another valley there, and these carriers' values are rough. None of these numbers for the electrons counts as a value, since the crystal may distort.", "Holes, at a point near k = (0.1, 0.03, 0): the conductivity mass is 2.5, and α uses ⟨√m⟩² = 2.6, over 2 bands. Summed over the polar modes, α is 4.71, and with a mean phonon of 66 meV the length √(ħ/2mω) is 4.7 Å. The polaron is bound by 331 meV, and its mass is 8.9. The bands' mixing, which is left out, would make the polaron heavier. By direction and band, the masses run from about 1.4 to 5.2 or more, so one mass stands for them only roughly. So heavy a carrier, with so short a length, may really be a small polaron, which this model doesn't describe. None of these numbers for the holes counts as a value, since the crystal may distort."]}, "run_times": {"this_property": ["r²SCAN DFPT Γ-point phonons, permittivity and Born charges with their ground state (10 atoms, 4×4×4 k-mesh, further k-points of its own for the field's response): 60 s on 4 vCPUs (AMD EPYC).", "r²SCAN single point with band energies, 2 runs (10 atoms, 4×4×4 k-mesh): 7 s (bands at 1 k-point) and 14 s (bands at 49 k-points) on 4 vCPUs (AMD EPYC).", "r²SCAN single point with band energies (10 atoms, 4×4×4 k-mesh, bands at 197 k-points): 8 s on 16 vCPUs (AMD EPYC).", "Together these used 7.5 vCPU-minutes."]}}